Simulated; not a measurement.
{"formula": "Pb2ZnF6", "space_group": "P4_2/ncm", "property": "effective masses", "method": {"name": "r²SCAN without spin–orbit coupling or phonons, as the bare bands' conductivity masses, averaged over each edge's carriers at 300 K", "program": "The DFT code and BoltzTraP2 26.3.1", "known_error": "Without spin–orbit coupling, masses in compounds of Tl, Pb, Bi, Po or At can be far off, and in our tests on two lead chalcogenides were about four times the measured ones or more."}, "notes": ["A carrier's mass is the harmonic mean over directions.", "The distance to the next band is the least at one k-point, among the states within 0.1 eV of the edge.", "Spin–orbit coupling on its heavy atoms can change the masses markedly.", "Values are capped at 50 mₑ. A heavier mass is only rough, and the interpolation's noise can make it far too light.", "The remaining notes are on the crystal's structure and ground state.", "Without spin–orbit coupling, the gap in r²SCAN of a halide of Tl or Pb is typically about 10% too narrow.", "With spin–orbit coupling a gap in r²SCAN is usually too narrow, so it needn't be nearer the real one than the gap without."], "caution": "Some of these results are doubtful; see the notes after them.", "values": {"electron_mass_mₑ": 0.79, "electron_masses_by_direction_mₑ": {"in the ab plane": 0.77, "along c": 0.81}, "electron_density_of_states_mass_mₑ": 0.78, "effective_density_of_conduction_states_at_300_K_per_cm3": 1.7e+19, "conduction_bottom_at": "Γ", "distance_to_the_next_conduction_band_eV": 0.2, "hole_mass_mₑ": 1.5, "hole_masses_by_direction_mₑ": {"in the ab plane": 1.0, "along c": "over 50"}, "hole_density_of_states_mass_mₑ": 3.1, "effective_density_of_valence_states_at_300_K_per_cm3": 1.4e+20, "valence_top_at": "Γ", "distance_to_the_next_valence_band_eV": 0.0}, "structure": {"origin_choice": 2, "cell": {"a": 5.645, "c": 15.942}, "sites": [["Pb", "8i", 0.0101, 0.0101, 0.1556], ["Zn", "4c", 0, 0, 0.5], ["F", "4a", 0.75, 0.25, 0], ["F", "4b", 0.75, 0.25, 0.75], ["F", "4e", 0.25, 0.25, 0.2579], ["F", "4e", 0.25, 0.25, 0.4662], ["F", "8i", 0.0542, 0.0542, 0.6219]], "relaxed_in": "r²SCAN", "starting_structure": "a calculated one from the Materials Project"}, "ground_state": {"method": "r²SCAN", "program": "dft", "energy_above_hull_meV_per_atom": 0, "magnetic_order": "none"}, "notes_on_the_results": {"notes": ["Holes, whose edge lies at Γ: 1.00 mₑ in the ab plane and over 3000 along c, with a harmonic mean of 1.50. Their density-of-states mass, with all bands and valleys, is 3.13 mₑ. Two bands meet at the edge, to within 5 meV.", "HSE06 puts the valence top at A, so the holes' masses may differ from these.", "The remaining notes are on the crystal's structure and ground state.", "The ground state's band edges weren't searched for again with spin–orbit coupling, so its gap with that may be too wide."]}, "run_times": {"this_property": ["r²SCAN single point with band energies, 6 runs (36 atoms, 16 k-points): from 12 s (bands at 24 k-points) to 73 s (bands at 320 k-points) on 16 vCPUs (AMD EPYC), summing to 4.0 min.", "r²SCAN single point with band energies (36 atoms, 16 k-points, bands at 1 k-point): 15 s on 4 vCPUs (AMD EPYC).", "BoltzTraP2, band interpolation and Boltzmann transport (36 atoms, 6 bands, 339 irreducible k-points): 6 s on 4 vCPUs (Intel Xeon).", "Together these used 65 vCPU-minutes."]}}